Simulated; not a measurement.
{"formula": "Nb2VSi6", "space_group": "C222", "property": "relaxed structure and formation energy", "method": {"name": "r²SCAN", "program": "dft", "known_error": "On alloys and other crystals with few anions or none in our tests, it missed measured formation enthalpies by 0.05 eV per atom and volumes by 1.5% on average. Its competing phases and elements may have used any of our builds. Put on one zero, their energies agreed within 0.13 meV per atom in nine of ten, but about one magnetic run in fifty ended in another state."}, "notes": ["A learned potential took the relaxation's first steps, and DFT finished it. No distortion of lower symmetry was looked for, except any that an order of spins or orbitals brings, so the crystal may be unstable against one.", "The hull is built from a list of measured and predicted phases of these elements, in the same method. Most of those were relaxed by a learned potential and then loosely by DFT, which in a few left the potential's cell as it was.", "In our tests the cohesive energies of 22 transition metals missed by 0.4 eV per atom on average, and a compound carries its elements' errors in proportion.", "The states at the Fermi level are averaged over about 0.1 eV.", "A label such as Si1 counts that element's sites, in the structure's order.", "The formation energy is relative to bcc Nb, bcc V and diamond Si.", "Our list of phases has no other structure of this formula, so none was compared."], "values": {"formation_energy_eV_per_atom": -0.487, "energy_above_hull_meV_per_atom": 25, "cohesive_energy_eV_per_atom": 5.55, "band_gap_eV": 0.0, "states_at_fermi_level_per_eV_per_atom": 0.41, "unenhanced_sommerfeld_coefficient_mJ_per_K2_per_mol_of_atoms": 0.95, "density_g_per_cm3": 5.37, "volume_Å3_per_atom": 13.93, "magnetic_order": "none", "dimensions_of_bonding": 3, "is_polar": false, "nearest_neighbours_Å": {"Si–Si": 2.5, "V–Si": 2.52, "Nb–Si": 2.58}, "neighbours": {"Nb": "10 Si at 2.58 to 2.77 Å, 2 Nb at 3.18 Å and 2 V at 3.21 Å", "V": "10 Si (4 at 2.52, 4 at 2.68 and 2 at 2.82 Å) and 4 Nb at 3.21 Å", "Si1": "5 Si (2 at 2.50, 1 at 2.60 and 2 at 2.79 Å), 2 Nb at 2.58 Å and 3 V (2 at 2.68 and 1 at 2.82 Å)", "Si2": "5 Si at 2.50 to 2.84 Å, 1 V at 2.52 Å and 4 Nb at 2.62 to 2.77 Å"}, "lowest_mixture_of_other_formulas": [{"formula": "NbSi2", "space_group": "P6_422", "share_of_atoms": 0.667, "formation_energy_eV_per_atom": -0.535, "structure_is_from": "the Materials Project"}, {"formula": "VSi2", "space_group": "P6_222", "share_of_atoms": 0.333, "formation_energy_eV_per_atom": -0.464, "structure_is_from": "the Materials Project"}], "energy_above_that_mixture_meV_per_atom": 25}, "structure": {"cell": {"a": 4.691, "b": 8.229, "c": 6.496}, "sites": [["Nb", "4k", 0.25, 0.25, 0.6654], ["V", "2a", 0, 0, 0], ["Si", "4g", 0, 0.3422, 0], ["Si", "8l", 0.2434, 0.4227, 0.3269]], "relaxed_in": "r²SCAN", "before_relaxation": {"source": "a calculated one from the Alexandria database", "space_group": "C222", "cell": {"a": 4.718, "b": 8.266, "c": 6.544}, "sites": [["Nb", "4k", 0.25, 0.25, 0.6656], ["V", "2a", 0, 0, 0], ["Si", "4g", 0, 0.3416, 0], ["Si", "8l", 0.2445, 0.422, 0.327]]}}, "notes_on_the_results": {"notes": ["The relaxed crystal is itself among the listed phases, one from Alexandria.", "No lower state came from starting with parallel or opposed spins. The first, coarse run had moments, which died in the relaxation."]}, "run_times": {"relaxation_and_ground_state": ["The learned potential PET-OMat, first guess at the structure, which DFT may not use (9 atoms): 14 s on 4 vCPUs (AMD EPYC).", "r²SCAN single point, 8 runs (9 atoms): from 9 s (300 k-points, light settings) to 22 s (756 k-points) on 4 vCPUs (AMD EPYC), summing to 2.0 min.", "r²SCAN single point, 4 runs (18 atoms, spin-polarised, light settings): from 12 s (120 k-points) to 16 s (150 k-points) on 16 vCPUs (AMD EPYC), summing to 57 s.", "r²SCAN relaxation, 3 runs (9 atoms): from 13 s (756 k-points, 4 steps) to 16 s (320 k-points, spin-polarised, 5 steps) on 16 vCPUs (AMD EPYC), summing to 44 s.", "r²SCAN single point with band energies (9 atoms, 400 k-points, bands at 301 k-points): 12 s on 16 vCPUs (AMD EPYC).", "Together these used 39 vCPU-minutes."]}}